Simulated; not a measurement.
{"formula": "LaCrO3", "space_group": "Pm-3m", "property": "altermagnetism and spin splitting", "method": {"name": "r²SCAN+U (U = 1 eV on Cr)", "program": "dft", "known_error": "Its classing of a given order agreed with a second analysis for all 137 antiferromagnets in our tests, so it is as sure as the calculated order and structure."}, "notes": ["In the calculated order, spins are opposed in all of the Cr–Cr pairs at 3.87 Å and in none at 5.48 Å. The real crystal's pattern can be another.", "The remaining notes are on the crystal's structure and ground state.", "A real form can lie above another if it is made at high pressure or temperature. DFT can also misrank two forms, as r²SCAN puts rutile above anatase, and hcp Co above bcc.", "In our tests on oxides, the gap in r²SCAN with a U missed measured ones by 0.5 eV on average, and was about as often too wide as too narrow.", "r²SCAN+U can choose the wrong magnetic order, or give one to a crystal that really has none."], "values": {"is_altermagnet": false, "largest_spin_moment_within_a_sphere_μB": 2.31}, "measured": ["Measured on LaCrO3 (Pnma): ordered moment 2.8 μB (powder, for Cr, neutron diffraction).", "Measured on LaCrO3 (perovskite, Pnma): ordered moment 2.8 μB (for Cr)."], "structure": {"cell": {"a": 3.875}, "sites": [["La", "1a", 0, 0, 0], ["Cr", "1b", 0.5, 0.5, 0.5], ["O", "3c", 0, 0.5, 0.5]], "relaxed_in": "r²SCAN+U (U = 1 eV on Cr)", "starting_structure": "a calculated one from the Materials Project"}, "ground_state": {"method": "r²SCAN+U", "program": "dft", "energy_above_hull_meV_per_atom": 40, "magnetic_order": "antiferromagnetic"}, "notes_on_the_results": {"notes": ["It isn't an altermagnet, since a translation takes one spin's atoms to the other's, which makes the two spins' bands the same at every k-point. None of the orders that were searched is one.", "The remaining notes are on the crystal's structure and ground state.", "The crystal lies 40 meV per atom above another structure of this formula, a measured one (COD 2104121) in space group Pnma."]}}